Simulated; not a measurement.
{"material": "amorphous Sr₀.₇Al₀.₃O₀.₈₄N₀.₂₁ on 4H-SiC", "family": "amorphous insulators on GaN and silicon carbide", "design": {"channel": "4H-SiC", "host": "Sr", "guest": "Al", "share": 0.3, "nitrogen": 0.2}, "what": "one periodic stack of amorphous Sr₀.₇Al₀.₃O₀.₈₄N₀.₂₁ and 4H-SiC(0001), with two interfaces", "formula": "Al15Sr35C120H24N13O50Si120", "method": "Quenched from the melt with the learned potential PET-MAD, and partly relaxed in r²SCAN with the channel's inner planes held. The barriers use this stack's line-up, HSE06 edges for the channel, and dielectric-dependent PBE0 edges for the vibrating glass. The channel is two mirrored halves, whose backs are capped with hydrogen and face each other across a gap.", "check_against_measurements": {"summary": "Barriers for holes were compared with 18 photoemission values from three groups, mostly of simple oxides on GaN. A change of insulator within one group's values was 0.63 eV off, against 1.03 eV for predicting no change, but among the metal oxides alone it was hardly better than predicting no change. Barriers for electrons failed the same check (1.6 eV off, no better than no change), and oxynitrides, the interface's own dipole and the other properties are unchecked.", "properties": {"barrier for holes": {"bar": "missed, with an error in a change of 0.63 eV, where 0.5 was allowed and predicting no change gives 1.03", "least_change_taken_as_resolved": "0.65 eV"}}, "failed": {"barrier for electrons": "an error in a change of 1.63 eV, against a bar of 0.50 and 1.60 for predicting no change"}}, "known_limit": "Against 12 measured cases on GaN and SiC, ten of this method's conduction edges were within about 0.8 eV, as often high as low. MgO's was about 3 eV too low, and that of an oxide of Al and Ti 1.5 eV too high. So a change in the barrier for electrons between insulators was no better than predicting none.", "caveats": ["By our own rule, a cell is partly crystallised if its cations' strongest Bragg peak is over half a perfect crystal's. Glassy ones have 0.15 to 0.4 of it, and some lie between.", "The hybrid's gaps of these glasses can miss those of real films by about 2 eV either way. Silica's is 9.9 eV against a measured 8.9 (Afanas'ev and Stesmans, 2000), and MgO's barriers on GaN are 2.3 eV for holes and 0.1 for electrons, against a measured 1.2 and 2.8 (Supardan and colleagues, 2019)."], "quench_ps": 13.8, "partly_crystallised": false, "strongest_bragg_peak_of_the_cations": 0.23, "barriers_ev": {"electrons": -1.715, "holes": 1.681}, "r2scan_gap_at_one_k_point_ev": 0.088, "largest_force_left_ev_angstrom": 0.722, "structure_from_learned_potential": {"lattice_angstrom": [[9.228, 5.328, 0.0], [-9.228, 5.328, 0.0], [0.0, 0.0, 50.046]], "sites_fractional": [["Si", 0.0005, 0.5061, 0.548], ["Si", 0.1715, 0.8375, 0.546], ["Si", 0.9843, 0.9727, 0.5486], ["Si", 0.1655, 0.332, 0.5491], ["Si", 0.3328, 0.6658, 0.5454], ["Si", 0.3297, 0.1658, 0.551], ["Si", 0.5004, 0.4991, 0.549], ["Si", 0.6584, 0.8314, 0.5491], ["Si", 0.5014, 0.0028, 0.547], ["Si", 0.6673, 0.3358, 0.5512], ["Si", 0.8453, 0.7018, 0.5466], ["Si", 0.8383, 0.1662, 0.5492], ["C", 0.1663, 0.6672, 0.5342], ["C", 0.3359, 0.0046, 0.5352], ["C", 0.1585, 0.1602, 0.5375], ["C", 0.3333, 0.4973, 0.5352], ["C", 0.4975, 0.8343, 0.5344], ["C", 0.4994, 0.333, 0.5366], ["C", 0.6629, 0.6681, 0.5356], ["C", 0.8295, 0.9956, 0.5358], ["C", 0.6714, 0.1706, 0.5356], ["C", 0.8342, 0.512, 0.538], ["C", 0.0126, 0.8375, 0.5309], ["C", 0.0019, 0.3379, 0.5363], ["Si", 0.166, 0.6666, 0.4968], ["Si", 0.3338, 0.0017, 0.4976], ["Si", 0.1645, 0.1647, 0.4987], ["Si", 0.3334, 0.4987, 0.4975], ["Si", 0.5003, 0.834, 0.4971], ["Si", 0.4999, 0.3329, 0.4985], ["Si", 0.6655, 0.6663, 0.4977], ["Si", 0.8326, 0.9994, 0.4979], ["Si", 0.6675, 0.1677, 0.498], ["Si", 0.833, 0.5024, 0.4985], ["Si", 0.0022, 0.8343, 0.4953], ["Si", 0.0003, 0.334, 0.4979], ["C", 0.1667, 0.5, 0.4848], ["C", 0.3333, 0.8333, 0.4848], ["C", 0.1667, 1.0, 0.4848], ["C", 0.3333, 0.3333, 0.4848], ["C", 0.5, 0.6667, 0.4848], ["C", 0.5, 0.1667, 0.4848], ["C", 0.6667, 0.5, 0.4848], ["C", 0.8333, 0.8333, 0.4848], ["C", 0.6667, 1.0, 0.4848], ["C", 0.8333, 0.3333, 0.4848], ["C", 0.0, 0.6667, 0.4848], ["C", 0.0, 0.1667, 0.4848], ["Si", 0.1667, 0.5, 0.447], ["Si", 0.3333, 0.8333, 0.447], ["Si", 0.1667, 1.0, 0.447], ["Si", 0.3333, 0.3333, 0.447], ["Si", 0.5, 0.6667, 0.447], ["Si", 0.5, 0.1667, 0.447], ["Si", 0.6667, 0.5, 0.447], ["Si", 0.8333, 0.8333, 0.447], ["Si", 0.6667, 1.0, 0.447], ["Si", 0.8333, 0.3333, 0.447], ["Si", 0.0, 0.6667, 0.447], ["Si", 0.0, 0.1667, 0.447], ["C", 0.1667, 0.6667, 0.4344], ["C", 0.3333, 0.0, 0.4344], ["C", 0.1667, 0.1667, 0.4344], ["C", 0.3333, 0.5, 0.4344], ["C", 0.5, 0.8333, 0.4344], ["C", 0.5, 0.3333, 0.4344], ["C", 0.6667, 0.6667, 0.4344], ["C", 0.8333, 0.0, 0.4344], ["C", 0.6667, 0.1667, 0.4344], ["C", 0.8333, 0.5, 0.4344], ["C", 0.0, 0.8333, 0.4344], ["C", 0.0, 0.3333, 0.4344], ["Si", 0.1667, 0.6667, 0.3966], ["Si", 0.3333, 0.0, 0.3966], ["Si", 0.1667, 0.1667, 0.3966], ["Si", 0.3333, 0.5, 0.3966], ["Si", 0.5, 0.8333, 0.3966], ["Si", 0.5, 0.3333, 0.3966], ["Si", 0.6667, 0.6667, 0.3966], ["Si", 0.8333, 0.0, 0.3966], ["Si", 0.6667, 0.1667, 0.3966], ["Si", 0.8333, 0.5, 0.3966], ["Si", 0.0, 0.8333, 0.3966], ["Si", 0.0, 0.3333, 0.3966], ["C", 1.0, 0.5, 0.3842], ["C", 0.1667, 0.8333, 0.3842], ["C", 0.0, 0.0, 0.3842], ["C", 0.1667, 0.3333, 0.3842], ["C", 0.3333, 0.6667, 0.3842], ["C", 0.3333, 0.1667, 0.3842], ["C", 0.5, 0.5, 0.3842], ["C", 0.6667, 0.8333, 0.3842], ["C", 0.5, 1.0, 0.3842], ["C", 0.6667, 0.3333, 0.3842], ["C", 0.8333, 0.6667, 0.3842], ["C", 0.8333, 0.1667, 0.3842], ["Si", 1.0, 0.5, 0.3463], ["Si", 0.1667, 0.8333, 0.3463], ["Si", 0.0, 0.0, 0.3463], ["Si", 0.1667, 0.3333, 0.3463], ["Si", 0.3333, 0.6667, 0.3463], ["Si", 0.3333, 0.1667, 0.3463], ["Si", 0.5, 0.5, 0.3463], ["Si", 0.6667, 0.8333, 0.3463], ["Si", 0.5, 1.0, 0.3463], ["Si", 0.6667, 0.3333, 0.3463], ["Si", 0.8333, 0.6667, 0.3463], ["Si", 0.8333, 0.1667, 0.3463], ["C", 0.1667, 0.6667, 0.3337], ["C", 0.3333, 0.0, 0.3337], ["C", 0.1667, 0.1667, 0.3337], ["C", 0.3333, 0.5, 0.3337], ["C", 0.5, 0.8333, 0.3337], ["C", 0.5, 0.3333, 0.3337], ["C", 0.6667, 0.6667, 0.3337], ["C", 0.8333, 0.0, 0.3337], ["C", 0.6667, 0.1667, 0.3337], ["C", 0.8333, 0.5, 0.3337], ["C", 0.0, 0.8333, 0.3337], ["C", 0.0, 0.3333, 0.3337], ["H", 0.1667, 0.6667, 0.3124], ["H", 0.3333, 0.0, 0.3124], ["H", 0.1667, 0.1667, 0.3124], ["H", 0.3333, 0.5, 0.3124], ["H", 0.5, 0.8333, 0.3124], ["H", 0.5, 0.3333, 0.3124], ["H", 0.6667, 0.6667, 0.3124], ["H", 0.8333, 0.0, 0.3124], ["H", 0.6667, 0.1667, 0.3124], ["H", 0.8333, 0.5, 0.3124], ["H", 0.0, 0.8333, 0.3124], ["H", 0.0, 0.3333, 0.3124], ["Si", 0.0016, 0.5065, 0.0005], ["Si", 0.1664, 0.8385, 0.9991], ["Si", 0.0032, 0.0035, 0.0092], ["Si", 0.1674, 0.3379, 0.9979], ["Si", 0.3359, 0.6717, 0.9985], ["Si", 0.3359, 0.1634, 0.998], ["Si", 0.5003, 0.5009, 0.0002], ["Si", 0.6713, 0.8389, 0.9985], ["Si", 0.506, 0.0031, 0.9987], ["Si", 0.6679, 0.3351, 0.9985], ["Si", 0.8306, 0.6661, 0.9985], ["Si", 0.8366, 0.1757, 0.0003], ["C", 0.1701, 0.6724, 0.0125], ["C", 0.3362, 0.0012, 0.0122], ["C", 0.1714, 0.1714, 0.012], ["C", 0.3337, 0.502, 0.0117], ["C", 0.5045, 0.8359, 0.012], ["C", 0.4992, 0.3329, 0.0119], ["C", 0.6671, 0.67, 0.0119], ["C", 0.8356, 0.0057, 0.0126], ["C", 0.6688, 0.1701, 0.0128], ["C", 0.8325, 0.5032, 0.0131], ["C", 0.9965, 0.8328, 0.0135], ["C", 0.0041, 0.3383, 0.0127], ["Si", 0.168, 0.668, 0.0498], ["Si", 0.3346, 0.0002, 0.0496], ["Si", 0.169, 0.1689, 0.0507], ["Si", 0.3331, 0.5007, 0.0497], ["Si", 0.5003, 0.8332, 0.0496], ["Si", 0.5003, 0.3328, 0.0496], ["Si", 0.6664, 0.6667, 0.0498], ["Si", 0.8321, 0.0007, 0.0511], ["Si", 0.6668, 0.1679, 0.05], ["Si", 0.8326, 0.5003, 0.05], ["Si", 0.9991, 0.8314, 0.0511], ["Si", 0.001, 0.335, 0.0501], ["C", 0.1667, 0.5, 0.0628], ["C", 0.3333, 0.8333, 0.0628], ["C", 0.1667, 1.0, 0.0628], ["C", 0.3333, 0.3333, 0.0628], ["C", 0.5, 0.6667, 0.0628], ["C", 0.5, 0.1667, 0.0628], ["C", 0.6667, 0.5, 0.0628], ["C", 0.8333, 0.8333, 0.0628], ["C", 0.6667, 1.0, 0.0628], ["C", 0.8333, 0.3333, 0.0628], ["C", 0.0, 0.6667, 0.0628], ["C", 0.0, 0.1667, 0.0628], ["Si", 0.1667, 0.5, 0.1006], ["Si", 0.3333, 0.8333, 0.1006], ["Si", 0.1667, 1.0, 0.1006], ["Si", 0.3333, 0.3333, 0.1006], ["Si", 0.5, 0.6667, 0.1006], ["Si", 0.5, 0.1667, 0.1006], ["Si", 0.6667, 0.5, 0.1006], ["Si", 0.8333, 0.8333, 0.1006], ["Si", 0.6667, 1.0, 0.1006], ["Si", 0.8333, 0.3333, 0.1006], ["Si", 0.0, 0.6667, 0.1006], ["Si", 0.0, 0.1667, 0.1006], ["C", 0.1667, 0.6667, 0.1132], ["C", 0.3333, 0.0, 0.1132], ["C", 0.1667, 0.1667, 0.1132], ["C", 0.3333, 0.5, 0.1132], ["C", 0.5, 0.8333, 0.1132], ["C", 0.5, 0.3333, 0.1132], ["C", 0.6667, 0.6667, 0.1132], ["C", 0.8333, 0.0, 0.1132], ["C", 0.6667, 0.1667, 0.1132], ["C", 0.8333, 0.5, 0.1132], ["C", 0.0, 0.8333, 0.1132], ["C", 0.0, 0.3333, 0.1132], ["Si", 0.1667, 0.6667, 0.1509], ["Si", 0.3333, 0.0, 0.1509], ["Si", 0.1667, 0.1667, 0.1509], ["Si", 0.3333, 0.5, 0.1509], ["Si", 0.5, 0.8333, 0.1509], ["Si", 0.5, 0.3333, 0.1509], ["Si", 0.6667, 0.6667, 0.1509], ["Si", 0.8333, 0.0, 0.1509], ["Si", 0.6667, 0.1667, 0.1509], ["Si", 0.8333, 0.5, 0.1509], ["Si", 0.0, 0.8333, 0.1509], ["Si", 0.0, 0.3333, 0.1509], ["C", 1.0, 0.5, 0.1634], ["C", 0.1667, 0.8333, 0.1634], ["C", 0.0, 0.0, 0.1634], ["C", 0.1667, 0.3333, 0.1634], ["C", 0.3333, 0.6667, 0.1634], ["C", 0.3333, 0.1667, 0.1634], ["C", 0.5, 0.5, 0.1634], ["C", 0.6667, 0.8333, 0.1634], ["C", 0.5, 1.0, 0.1634], ["C", 0.6667, 0.3333, 0.1634], ["C", 0.8333, 0.6667, 0.1634], ["C", 0.8333, 0.1667, 0.1634], ["Si", 1.0, 0.5, 0.2012], ["Si", 0.1667, 0.8333, 0.2012], ["Si", 0.0, 0.0, 0.2012], ["Si", 0.1667, 0.3333, 0.2012], ["Si", 0.3333, 0.6667, 0.2012], ["Si", 0.3333, 0.1667, 0.2012], ["Si", 0.5, 0.5, 0.2012], ["Si", 0.6667, 0.8333, 0.2012], ["Si", 0.5, 1.0, 0.2012], ["Si", 0.6667, 0.3333, 0.2012], ["Si", 0.8333, 0.6667, 0.2012], ["Si", 0.8333, 0.1667, 0.2012], ["C", 0.1667, 0.6667, 0.2138], ["C", 0.3333, 0.0, 0.2138], ["C", 0.1667, 0.1667, 0.2138], ["C", 0.3333, 0.5, 0.2138], ["C", 0.5, 0.8333, 0.2138], ["C", 0.5, 0.3333, 0.2138], ["C", 0.6667, 0.6667, 0.2138], ["C", 0.8333, 0.0, 0.2138], ["C", 0.6667, 0.1667, 0.2138], ["C", 0.8333, 0.5, 0.2138], ["C", 0.0, 0.8333, 0.2138], ["C", 0.0, 0.3333, 0.2138], ["H", 0.1667, 0.6667, 0.2352], ["H", 0.3333, 0.0, 0.2352], ["H", 0.1667, 0.1667, 0.2352], ["H", 0.3333, 0.5, 0.2352], ["H", 0.5, 0.8333, 0.2352], ["H", 0.5, 0.3333, 0.2352], ["H", 0.6667, 0.6667, 0.2352], ["H", 0.8333, 0.0, 0.2352], ["H", 0.6667, 0.1667, 0.2352], ["H", 0.8333, 0.5, 0.2352], ["H", 0.0, 0.8333, 0.2352], ["H", 0.0, 0.3333, 0.2352], ["O", 0.2535, 0.7172, 0.7586], ["O", 0.2855, 0.0184, 0.7979], ["Al", 0.8576, 0.4553, 0.6709], ["Al", 0.0361, 0.1862, 0.7476], ["O", 0.6782, 0.2953, 0.6691], ["Al", 0.0009, 0.6727, 0.9525], ["Sr", 0.5266, 0.6962, 0.9358], ["O", 0.4254, 0.3364, 0.7008], ["O", 0.0408, 0.228, 0.7112], ["O", 0.6511, 0.7173, 0.6495], ["N", 0.1933, 0.3415, 0.7638], ["Sr", 0.0894, 0.8178, 0.7666], ["O", 0.329, 0.706, 0.706], ["O", 0.0193, 0.5315, 0.5823], ["O", 0.4804, 0.9882, 0.6705], ["O", 0.8411, 0.188, 0.9679], ["N", 0.8437, 0.1632, 0.5832], ["N", 0.6788, 0.3309, 0.5851], ["O", 0.6147, 0.4935, 0.9171], ["Sr", 0.7483, 0.8689, 0.7554], ["O", 0.9759, 0.3825, 0.6713], ["N", 0.8762, 0.3315, 0.9166], ["O", 0.342, 0.6722, 0.9661], ["O", 0.9052, 0.5764, 0.699], ["O", 0.0455, 0.6827, 0.9178], ["Al", 0.675, 0.1618, 0.592], ["O", 0.9589, 0.9068, 0.8343], ["Al", 0.7054, 0.1379, 0.744], ["Al", 0.3584, 0.8306, 0.732], ["Sr", 0.3729, 0.7181, 0.872], ["Sr", 0.3338, 0.9368, 0.9371], ["O", 0.5596, 0.9486, 0.7389], ["Sr", 0.0083, 0.3527, 0.613], ["Al", 0.6516, 0.1208, 0.6582], ["Sr", 0.692, 0.4959, 0.7269], ["Sr", 0.4738, 0.4663, 0.8725], ["O", 0.852, 0.1345, 0.7588], ["Sr", 0.883, 0.7731, 0.6722], ["Sr", 0.1968, 0.1984, 0.6724], ["Sr", 0.8094, 0.9489, 0.863], ["O", 0.6061, 0.2154, 0.7576], ["O", 0.3246, 0.1527, 0.9658], ["Sr", 0.0262, 0.2702, 0.8869], ["Sr", 0.3237, 0.1728, 0.7578], ["O", 0.6599, 0.1045, 0.625], ["Al", 0.6678, 0.4982, 0.9513], ["Al", 0.1852, 0.6859, 0.5929], ["O", 0.4876, 0.4937, 0.5827], ["N", 0.6184, 0.9859, 0.8297], ["Sr", 0.4807, 0.219, 0.8219], ["Sr", 0.3635, 0.5044, 0.7235], ["Al", 0.5638, 0.7939, 0.8245], ["Sr", 0.8415, 0.5029, 0.8947], ["Sr", 0.0871, 0.151, 0.8126], ["Sr", 0.4926, 0.1493, 0.7043], ["Sr", 0.5851, 0.8272, 0.6863], ["Sr", 0.3404, 0.3222, 0.9368], ["Al", 0.7685, 0.1736, 0.8267], ["Sr", 0.818, 0.5786, 0.5994], ["Sr", 0.9452, 0.9319, 0.9464], ["N", 0.9932, 0.5091, 0.9671], ["Al", 0.8428, 0.3441, 0.9521], ["O", 0.4734, 0.8534, 0.9095], ["O", 0.7871, 0.2519, 0.7164], ["O", 0.0342, 0.0201, 0.7564], ["Sr", 0.4343, 0.9049, 0.7894], ["N", 0.6759, 0.3425, 0.9644], ["O", 0.7, 0.8613, 0.9663], ["O", 0.6274, 0.7476, 0.7955], ["N", 0.3196, 0.1688, 0.5846], ["Sr", 0.5648, 0.4523, 0.6536], ["O", 0.3184, 0.6627, 0.5779], ["Al", 0.7057, 0.3686, 0.78], ["O", 0.6441, 0.6885, 0.72], ["O", 0.2983, 0.9574, 0.7301], ["Sr", 0.035, 0.5002, 0.731], ["O", 0.0231, 0.6897, 0.8113], ["O", 0.8968, 0.025, 0.9077], ["O", 0.3314, 0.3613, 0.632], ["O", 0.1276, 0.9586, 0.6631], ["O", 0.518, 0.0033, 0.9669], ["O", 0.1758, 0.8308, 0.5793], ["O", 0.5125, 0.5013, 0.967], ["O", 0.3027, 0.4822, 0.8994], ["Sr", 0.6991, 0.0544, 0.9291], ["Sr", 0.8189, 0.9529, 0.6079], ["Sr", 0.1589, 0.5216, 0.9342], ["Sr", 0.2224, 0.7928, 0.67], ["N", 0.9464, 0.2285, 0.8402], ["O", 0.6283, 0.8171, 0.5811], ["O", 0.3424, 0.3235, 0.8347], ["O", 0.1725, 0.3348, 0.9655], ["N", 0.8279, 0.6663, 0.9636], ["Sr", 0.1545, 0.8781, 0.8372], ["Al", 0.898, 0.2277, 0.6927], ["Al", 0.3308, 0.3302, 0.5967], ["O", 0.1808, 0.3446, 0.5826], ["O", 0.78, 0.0771, 0.6737], ["O", 0.565, 0.4137, 0.7835], ["O", 0.8616, 0.5092, 0.7628], ["N", 0.8956, 0.8273, 0.575], ["N", 0.1366, 0.8417, 0.9666], ["Sr", 0.7883, 0.6653, 0.8158], ["O", 0.2329, 0.7082, 0.6263], ["Sr", 0.0237, 0.4729, 0.8052], ["O", 0.3684, 0.6985, 0.8221], ["Sr", 0.3418, 0.0085, 0.6127], ["Sr", 0.4609, 0.6674, 0.6136], ["Sr", 0.3945, 0.4987, 0.7973], ["O", 0.5958, 0.7041, 0.8525], ["N", 0.7458, 0.321, 0.8126], ["O", 0.5082, 0.0099, 0.5798], ["O", 0.8481, 0.565, 0.6461]]}, "structure_after_r2scan": {"lattice_angstrom": [[9.228, 5.328, 0.0], [-9.228, 5.328, 0.0], [0.0, 0.0, 50.046]], "sites_fractional": [["Si", 1.0, 0.5011, 0.5472], ["Si", 0.1689, 0.8318, 0.5459], ["Si", 0.9862, 0.9732, 0.5479], ["Si", 0.1631, 0.3295, 0.5485], ["Si", 0.3343, 0.6648, 0.5448], ["Si", 0.3278, 0.1614, 0.5498], ["Si", 0.4957, 0.4945, 0.5488], ["Si", 0.6566, 0.829, 0.5492], ["Si", 0.4992, 0.0015, 0.5471], ["Si", 0.6663, 0.34, 0.5513], ["Si", 0.8438, 0.6987, 0.5462], ["Si", 0.8324, 0.1645, 0.5509], ["C", 0.1661, 0.6638, 0.534], ["C", 0.3329, 0.9999, 0.5351], ["C", 0.1578, 0.1589, 0.5369], ["C", 0.3314, 0.4952, 0.535], ["C", 0.498, 0.8343, 0.5344], ["C", 0.4975, 0.331, 0.5363], ["C", 0.6608, 0.665, 0.536], ["C", 0.8285, 0.9959, 0.5368], ["C", 0.669, 0.1711, 0.5363], ["C", 0.8347, 0.5108, 0.5379], ["C", 0.0116, 0.8351, 0.5308], ["C", 0.9978, 0.3322, 0.5365], ["Si", 0.1661, 0.6662, 0.4966], ["Si", 0.3332, 0.0004, 0.4974], ["Si", 0.1642, 0.1643, 0.4982], ["Si", 0.333, 0.4983, 0.4973], ["Si", 0.5004, 0.834, 0.4971], ["Si", 0.4996, 0.3324, 0.4982], ["Si", 0.6649, 0.6655, 0.4977], ["Si", 0.8324, 0.9997, 0.4982], ["Si", 0.6674, 0.1678, 0.4983], ["Si", 0.833, 0.5024, 0.4983], ["Si", 0.0025, 0.834, 0.4951], ["Si", 0.9994, 0.3325, 0.4979], ["C", 0.1667, 0.5, 0.4848], ["C", 0.3333, 0.8333, 0.4848], ["C", 0.1667, 1.0, 0.4848], ["C", 0.3333, 0.3333, 0.4848], ["C", 0.5, 0.6667, 0.4848], ["C", 0.5, 0.1667, 0.4848], ["C", 0.6667, 0.5, 0.4848], ["C", 0.8333, 0.8333, 0.4848], ["C", 0.6667, 1.0, 0.4848], ["C", 0.8333, 0.3333, 0.4848], ["C", 0.0, 0.6667, 0.4848], ["C", 0.0, 0.1667, 0.4848], ["Si", 0.1667, 0.5, 0.447], ["Si", 0.3333, 0.8333, 0.447], ["Si", 0.1667, 1.0, 0.447], ["Si", 0.3333, 0.3333, 0.447], ["Si", 0.5, 0.6667, 0.447], ["Si", 0.5, 0.1667, 0.447], ["Si", 0.6667, 0.5, 0.447], ["Si", 0.8333, 0.8333, 0.447], ["Si", 0.6667, 1.0, 0.447], ["Si", 0.8333, 0.3333, 0.447], ["Si", 0.0, 0.6667, 0.447], ["Si", 0.0, 0.1667, 0.447], ["C", 0.1667, 0.6667, 0.4344], ["C", 0.3333, 0.0, 0.4344], ["C", 0.1667, 0.1667, 0.4344], ["C", 0.3333, 0.5, 0.4344], ["C", 0.5, 0.8333, 0.4344], ["C", 0.5, 0.3333, 0.4344], ["C", 0.6667, 0.6667, 0.4344], ["C", 0.8333, 0.0, 0.4344], ["C", 0.6667, 0.1667, 0.4344], ["C", 0.8333, 0.5, 0.4344], ["C", 0.0, 0.8333, 0.4344], ["C", 0.0, 0.3333, 0.4344], ["Si", 0.1667, 0.6667, 0.3966], ["Si", 0.3333, 0.0, 0.3966], ["Si", 0.1667, 0.1667, 0.3966], ["Si", 0.3333, 0.5, 0.3966], ["Si", 0.5, 0.8333, 0.3966], ["Si", 0.5, 0.3333, 0.3966], ["Si", 0.6667, 0.6667, 0.3966], ["Si", 0.8333, 0.0, 0.3966], ["Si", 0.6667, 0.1667, 0.3966], ["Si", 0.8333, 0.5, 0.3966], ["Si", 0.0, 0.8333, 0.3966], ["Si", 0.0, 0.3333, 0.3966], ["C", 1.0, 0.5, 0.3842], ["C", 0.1667, 0.8333, 0.3842], ["C", 0.0, 0.0, 0.3842], ["C", 0.1667, 0.3333, 0.3842], ["C", 0.3333, 0.6667, 0.3842], ["C", 0.3333, 0.1667, 0.3842], ["C", 0.5, 0.5, 0.3842], ["C", 0.6667, 0.8333, 0.3842], ["C", 0.5, 1.0, 0.3842], ["C", 0.6667, 0.3333, 0.3842], ["C", 0.8333, 0.6667, 0.3842], ["C", 0.8333, 0.1667, 0.3842], ["Si", 1.0, 0.5, 0.3463], ["Si", 0.1667, 0.8333, 0.3463], ["Si", 0.0, 0.0, 0.3463], ["Si", 0.1667, 0.3333, 0.3463], ["Si", 0.3333, 0.6667, 0.3463], ["Si", 0.3333, 0.1667, 0.3463], ["Si", 0.5, 0.5, 0.3463], ["Si", 0.6667, 0.8333, 0.3463], ["Si", 0.5, 1.0, 0.3463], ["Si", 0.6667, 0.3333, 0.3463], ["Si", 0.8333, 0.6667, 0.3463], ["Si", 0.8333, 0.1667, 0.3463], ["C", 0.1667, 0.6667, 0.3337], ["C", 0.3333, 0.0, 0.3337], ["C", 0.1667, 0.1667, 0.3337], ["C", 0.3333, 0.5, 0.3337], ["C", 0.5, 0.8333, 0.3337], ["C", 0.5, 0.3333, 0.3337], ["C", 0.6667, 0.6667, 0.3337], ["C", 0.8333, 0.0, 0.3337], ["C", 0.6667, 0.1667, 0.3337], ["C", 0.8333, 0.5, 0.3337], ["C", 0.0, 0.8333, 0.3337], ["C", 0.0, 0.3333, 0.3337], ["H", 0.1667, 0.6667, 0.3124], ["H", 0.3333, 0.0, 0.3124], ["H", 0.1667, 0.1667, 0.3124], ["H", 0.3333, 0.5, 0.3124], ["H", 0.5, 0.8333, 0.3124], ["H", 0.5, 0.3333, 0.3124], ["H", 0.6667, 0.6667, 0.3124], ["H", 0.8333, 0.0, 0.3124], ["H", 0.6667, 0.1667, 0.3124], ["H", 0.8333, 0.5, 0.3124], ["H", 0.0, 0.8333, 0.3124], ["H", 0.0, 0.3333, 0.3124], ["Si", 0.9996, 0.5022, 0.0001], ["Si", 0.1648, 0.8343, 0.9987], ["Si", 0.0016, 0.0019, 0.0098], ["Si", 0.1654, 0.3345, 0.9985], ["Si", 0.3345, 0.6687, 0.9983], ["Si", 0.3322, 0.1589, 0.9983], ["Si", 0.4981, 0.4974, 0.0005], ["Si", 0.6696, 0.8362, 0.9989], ["Si", 0.5039, 1.0, 0.9987], ["Si", 0.6657, 0.3312, 0.9985], ["Si", 0.8282, 0.6627, 0.9982], ["Si", 0.8351, 0.1723, 0.0006], ["C", 0.1683, 0.6688, 0.012], ["C", 0.3344, 0.9976, 0.0119], ["C", 0.1697, 0.1691, 0.0123], ["C", 0.3325, 0.4998, 0.0116], ["C", 0.5025, 0.8333, 0.0118], ["C", 0.4973, 0.3298, 0.0117], ["C", 0.6654, 0.667, 0.0117], ["C", 0.8338, 0.0031, 0.0127], ["C", 0.667, 0.167, 0.0126], ["C", 0.8314, 0.5005, 0.0127], ["C", 0.9955, 0.8312, 0.0127], ["C", 0.0022, 0.3354, 0.0127], ["Si", 0.1678, 0.6674, 0.0496], ["Si", 0.3343, 0.9993, 0.0496], ["Si", 0.1686, 0.1685, 0.051], ["Si", 0.3327, 0.5004, 0.0497], ["Si", 0.4997, 0.8326, 0.0496], ["Si", 0.4999, 0.332, 0.0497], ["Si", 0.666, 0.6661, 0.0498], ["Si", 0.832, 0.0004, 0.0513], ["Si", 0.6665, 0.1674, 0.05], ["Si", 0.8322, 0.4998, 0.0499], ["Si", 0.9988, 0.8312, 0.0511], ["Si", 0.0006, 0.3346, 0.0501], ["C", 0.1667, 0.5, 0.0628], ["C", 0.3333, 0.8333, 0.0628], ["C", 0.1667, 1.0, 0.0628], ["C", 0.3333, 0.3333, 0.0628], ["C", 0.5, 0.6667, 0.0628], ["C", 0.5, 0.1667, 0.0628], ["C", 0.6667, 0.5, 0.0628], ["C", 0.8333, 0.8333, 0.0628], ["C", 0.6667, 1.0, 0.0628], ["C", 0.8333, 0.3333, 0.0628], ["C", 0.0, 0.6667, 0.0628], ["C", 0.0, 0.1667, 0.0628], ["Si", 0.1667, 0.5, 0.1006], ["Si", 0.3333, 0.8333, 0.1006], ["Si", 0.1667, 1.0, 0.1006], ["Si", 0.3333, 0.3333, 0.1006], ["Si", 0.5, 0.6667, 0.1006], ["Si", 0.5, 0.1667, 0.1006], ["Si", 0.6667, 0.5, 0.1006], ["Si", 0.8333, 0.8333, 0.1006], ["Si", 0.6667, 1.0, 0.1006], ["Si", 0.8333, 0.3333, 0.1006], ["Si", 0.0, 0.6667, 0.1006], ["Si", 0.0, 0.1667, 0.1006], ["C", 0.1667, 0.6667, 0.1132], ["C", 0.3333, 0.0, 0.1132], ["C", 0.1667, 0.1667, 0.1132], ["C", 0.3333, 0.5, 0.1132], ["C", 0.5, 0.8333, 0.1132], ["C", 0.5, 0.3333, 0.1132], ["C", 0.6667, 0.6667, 0.1132], ["C", 0.8333, 0.0, 0.1132], ["C", 0.6667, 0.1667, 0.1132], ["C", 0.8333, 0.5, 0.1132], ["C", 0.0, 0.8333, 0.1132], ["C", 0.0, 0.3333, 0.1132], ["Si", 0.1667, 0.6667, 0.1509], ["Si", 0.3333, 0.0, 0.1509], ["Si", 0.1667, 0.1667, 0.1509], ["Si", 0.3333, 0.5, 0.1509], ["Si", 0.5, 0.8333, 0.1509], ["Si", 0.5, 0.3333, 0.1509], ["Si", 0.6667, 0.6667, 0.1509], ["Si", 0.8333, 0.0, 0.1509], ["Si", 0.6667, 0.1667, 0.1509], ["Si", 0.8333, 0.5, 0.1509], ["Si", 0.0, 0.8333, 0.1509], ["Si", 0.0, 0.3333, 0.1509], ["C", 1.0, 0.5, 0.1634], ["C", 0.1667, 0.8333, 0.1634], ["C", 0.0, 0.0, 0.1634], ["C", 0.1667, 0.3333, 0.1634], ["C", 0.3333, 0.6667, 0.1634], ["C", 0.3333, 0.1667, 0.1634], ["C", 0.5, 0.5, 0.1634], ["C", 0.6667, 0.8333, 0.1634], ["C", 0.5, 1.0, 0.1634], ["C", 0.6667, 0.3333, 0.1634], ["C", 0.8333, 0.6667, 0.1634], ["C", 0.8333, 0.1667, 0.1634], ["Si", 1.0, 0.5, 0.2012], ["Si", 0.1667, 0.8333, 0.2012], ["Si", 0.0, 0.0, 0.2012], ["Si", 0.1667, 0.3333, 0.2012], ["Si", 0.3333, 0.6667, 0.2012], ["Si", 0.3333, 0.1667, 0.2012], ["Si", 0.5, 0.5, 0.2012], ["Si", 0.6667, 0.8333, 0.2012], ["Si", 0.5, 1.0, 0.2012], ["Si", 0.6667, 0.3333, 0.2012], ["Si", 0.8333, 0.6667, 0.2012], ["Si", 0.8333, 0.1667, 0.2012], ["C", 0.1667, 0.6667, 0.2138], ["C", 0.3333, 0.0, 0.2138], ["C", 0.1667, 0.1667, 0.2138], ["C", 0.3333, 0.5, 0.2138], ["C", 0.5, 0.8333, 0.2138], ["C", 0.5, 0.3333, 0.2138], ["C", 0.6667, 0.6667, 0.2138], ["C", 0.8333, 0.0, 0.2138], ["C", 0.6667, 0.1667, 0.2138], ["C", 0.8333, 0.5, 0.2138], ["C", 0.0, 0.8333, 0.2138], ["C", 0.0, 0.3333, 0.2138], ["H", 0.1667, 0.6667, 0.2352], ["H", 0.3333, 0.0, 0.2352], ["H", 0.1667, 0.1667, 0.2352], ["H", 0.3333, 0.5, 0.2352], ["H", 0.5, 0.8333, 0.2352], ["H", 0.5, 0.3333, 0.2352], ["H", 0.6667, 0.6667, 0.2352], ["H", 0.8333, 0.0, 0.2352], ["H", 0.6667, 0.1667, 0.2352], ["H", 0.8333, 0.5, 0.2352], ["H", 0.0, 0.8333, 0.2352], ["H", 0.0, 0.3333, 0.2352], ["O", 0.2253, 0.6417, 0.7567], ["O", 0.2548, 0.9528, 0.7977], ["Al", 0.8488, 0.4153, 0.6734], ["Al", 0.0057, 0.1152, 0.7464], ["O", 0.6656, 0.2653, 0.6733], ["Al", 0.9966, 0.6641, 0.952], ["Sr", 0.5315, 0.689, 0.9371], ["O", 0.3878, 0.2603, 0.7094], ["O", 0.9984, 0.1335, 0.7091], ["O", 0.6596, 0.677, 0.6467], ["N", 0.1625, 0.2742, 0.7621], ["Sr", 0.0655, 0.7563, 0.7653], ["O", 0.3218, 0.6527, 0.7037], ["O", 0.021, 0.5199, 0.5812], ["O", 0.4755, 0.942, 0.6701], ["O", 0.8396, 0.182, 0.968], ["N", 0.8273, 0.1639, 0.5857], ["N", 0.6764, 0.3467, 0.5857], ["O", 0.6051, 0.4793, 0.9172], ["Sr", 0.723, 0.8011, 0.7559], ["O", 0.9655, 0.3426, 0.6782], ["N", 0.8648, 0.3141, 0.9162], ["O", 0.3405, 0.6686, 0.9655], ["O", 0.889, 0.5361, 0.7007], ["O", 0.0407, 0.6679, 0.917], ["Al", 0.6594, 0.1699, 0.5932], ["O", 0.928, 0.8484, 0.8344], ["Al", 0.6758, 0.0614, 0.7444], ["Al", 0.3354, 0.7617, 0.7313], ["Sr", 0.3606, 0.6846, 0.8725], ["Sr", 0.3302, 0.9202, 0.9372], ["O", 0.5307, 0.8729, 0.7408], ["Sr", 0.0144, 0.3549, 0.6148], ["Al", 0.6312, 0.0941, 0.657], ["Sr", 0.661, 0.4346, 0.7246], ["Sr", 0.4476, 0.4198, 0.873], ["O", 0.8267, 0.0681, 0.7592], ["Sr", 0.8772, 0.728, 0.6722], ["Sr", 0.1932, 0.1576, 0.6741], ["Sr", 0.787, 0.9022, 0.8648], ["O", 0.5799, 0.1454, 0.7561], ["O", 0.3135, 0.1408, 0.9661], ["Sr", 0.0068, 0.2433, 0.8862], ["Sr", 0.2978, 0.1187, 0.7559], ["O", 0.5918, 0.1305, 0.6261], ["Al", 0.6617, 0.4893, 0.9516], ["Al", 0.1867, 0.6715, 0.5918], ["O", 0.4732, 0.479, 0.5824], ["N", 0.5922, 0.9242, 0.8285], ["Sr", 0.4482, 0.1567, 0.8215], ["Sr", 0.3499, 0.4563, 0.7256], ["Al", 0.5407, 0.7326, 0.8242], ["Sr", 0.8279, 0.4897, 0.8963], ["Sr", 0.0514, 0.0866, 0.8115], ["Sr", 0.4728, 0.0869, 0.7062], ["Sr", 0.5764, 0.781, 0.6846], ["Sr", 0.3341, 0.3112, 0.938], ["Al", 0.7373, 0.1131, 0.8261], ["Sr", 0.8568, 0.5979, 0.6001], ["Sr", 0.9501, 0.9336, 0.9495], ["N", 0.9884, 0.5003, 0.9663], ["Al", 0.8365, 0.334, 0.9522], ["O", 0.4745, 0.8342, 0.908], ["O", 0.7392, 0.1424, 0.7134], ["O", 0.0049, 0.9503, 0.7558], ["Sr", 0.4025, 0.8389, 0.7893], ["N", 0.6711, 0.3345, 0.964], ["O", 0.6997, 0.8587, 0.9666], ["O", 0.598, 0.678, 0.7953], ["N", 0.3126, 0.1571, 0.5834], ["Sr", 0.5766, 0.393, 0.6384], ["O", 0.3276, 0.6632, 0.5775], ["Al", 0.67, 0.3, 0.7783], ["O", 0.6234, 0.6341, 0.7187], ["O", 0.2718, 0.8853, 0.7289], ["Sr", 0.0091, 0.4356, 0.7303], ["O", 0.9903, 0.6282, 0.8101], ["O", 0.89, 0.0039, 0.9079], ["O", 0.3219, 0.3294, 0.6318], ["O", 0.1224, 0.9192, 0.6615], ["O", 0.5148, 0.9989, 0.9666], ["O", 0.1672, 0.8142, 0.5795], ["O", 0.5087, 0.4942, 0.967], ["O", 0.2775, 0.4489, 0.8974], ["Sr", 0.6949, 0.0405, 0.9307], ["Sr", 0.8266, 0.9495, 0.6069], ["Sr", 0.1555, 0.5074, 0.9349], ["Sr", 0.2139, 0.7495, 0.6694], ["N", 0.9178, 0.173, 0.8388], ["O", 0.6295, 0.8137, 0.5815], ["O", 0.3189, 0.2687, 0.8347], ["O", 0.1684, 0.3285, 0.9658], ["N", 0.824, 0.6601, 0.9626], ["Sr", 0.1216, 0.8163, 0.8368], ["Al", 0.8728, 0.1613, 0.6905], ["Al", 0.3165, 0.3136, 0.5962], ["O", 0.1723, 0.3352, 0.5823], ["O", 0.7757, 0.0533, 0.6626], ["O", 0.5263, 0.342, 0.7806], ["O", 0.8287, 0.4349, 0.7611], ["N", 0.8997, 0.8271, 0.5745], ["N", 0.1333, 0.8316, 0.9659], ["Sr", 0.7563, 0.6046, 0.8176], ["O", 0.2141, 0.6628, 0.6256], ["Sr", 0.9848, 0.4074, 0.8038], ["O", 0.3456, 0.6386, 0.8223], ["Sr", 0.3234, 0.9943, 0.6126], ["Sr", 0.4644, 0.6502, 0.613], ["Sr", 0.3595, 0.4338, 0.7975], ["O", 0.581, 0.6524, 0.8522], ["N", 0.7097, 0.2552, 0.8113], ["O", 0.5028, 0.0114, 0.5798], ["O", 0.8635, 0.5217, 0.6456]]}, "definitions": "The barrier for holes is the channel's valence edge less the insulator's, and that for electrons is the insulator's conduction edge less the channel's. By our own rule, the glass's valence edge passes over one filled level for every 20 anions, which in oxides usually puts it 0.2 to 0.7 eV under the highest, and with nitrogen can put it further. Its conduction edge passes over up to as many empty levels that are spread over fewer than ten atoms.", "run_times": ["r²SCAN and HSE06 on the channel's crystal (8 atoms): 8 s on 16 vCPUs (Intel Xeon).", "melt, quench and vibrations of the glass with PET-MAD, 6 runs (110 atoms): 1,817 to 2,753 s each on 4 vCPUs (AMD EPYC).", "r²SCAN relaxation of the glass in the DFT code, 6 runs (110 atoms): 222 to 830 s each on 16 vCPUs (AMD EPYC, Intel Xeon).", "levels of the glass in the DFT code, once with HSE06 and twice with dielectric-dependent PBE0, 6 runs (110 atoms): 253 to 592 s each on 16 vCPUs (AMD EPYC, Intel Xeon).", "melt and quench of the insulator on the channel with PET-MAD, 10 runs (281 atoms): 626 to 1,170 s each on 16 vCPUs (AMD EPYC, Intel Xeon).", "r²SCAN relaxation of the stack in the DFT code, 10 runs (377 atoms): 323 to 743 s each on 16 vCPUs (AMD EPYC, Intel Xeon)."]}